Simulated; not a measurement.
{"formula": "NdCrOSe2", "space_group": "C2/m", "property": "relaxed structure and formation energy", "method": {"name": "r²SCAN", "program": "our DFT code", "known_error": "On magnetic metals in our tests, it missed measured formation enthalpies by 0.08 eV per atom and volumes by 2% on average. Its competing phases and elements may have used any of our builds. Put on one zero, their energies agreed within 0.13 meV per atom in nine of ten, but about one magnetic run in fifty ended in another state."}, "notes": ["A learned potential took the relaxation's first steps, and DFT finished it. No distortion of lower symmetry was looked for, except any that an order of spins or orbitals brings, so the crystal may be unstable against one.", "The hull is built from a list of measured and predicted phases of these elements, in the same method. Most of those were relaxed by a learned potential and then loosely by DFT, which in a few left the potential's cell as it was.", "A label such as Cr1 counts that element's sites, in the structure's order.", "Our list of phases has no other structure of this formula, so none was compared.", "Nd is calculated as trivalent, with its 4f electrons held in the core, so their moment and levels are left out. Its PAW file is pslibrary's, regenerated with an added f projector that was set by agreement with VASP.", "Holding 4f in the core leaves false steps in formation energy from one lanthanide to the next. In our tests against measurement, and relative to La₂O₃, the sesquioxides in plain r²SCAN are bound too weakly by 0.4 eV for each Pr, 0.25 for Nd and 0.1 for Sm, and too strongly by up to 0.1 for Tb to Er and 0.2 for Tm. Gd's and Lu's, with 4f in the valence, are 0.15 and 0.2 too weak on that scale. The steps are smaller in alloys. The energy above the hull mostly cancels these steps. A frozen 4f shell overstates the lanthanides' contraction.", "r²SCAN can give a metal moments that are too large, or that the real one lacks, and can choose the wrong order."], "caution": "Some of these results are doubtful; see the notes after them.", "structure": {"cell": {"a": 11.726, "b": 3.841, "c": 8.253, "beta": 90.38}, "sites": [["Nd", "4i", 0.2291, 0, 0.3052], ["Cr", "2a", 0, 0, 0], ["Cr", "2d", 0, 0.5, 0.5], ["O", "4i", 0.3354, 0, 0.5574], ["Se", "4i", 0.0469, 0, 0.699], ["Se", "4i", 0.3597, 0, 0.9707]], "relaxed_in": "r²SCAN", "before_relaxation": {"source": "a calculated one from the Open Quantum Materials Database", "space_group": "C2/m", "cell": {"a": 11.7, "b": 3.884, "c": 8.338, "beta": 90.5}, "sites": [["Nd", "4i", 0.2288, 0, 0.3083], ["Cr", "2a", 0, 0, 0], ["Cr", "2d", 0, 0.5, 0.5], ["O", "4i", 0.3326, 0, 0.5594], ["Se", "4i", 0.0486, 0, 0.7004], ["Se", "4i", 0.3574, 0, 0.9717]]}}, "values": {"formation_energy_eV_per_atom": -2.091, "energy_above_hull_meV_per_atom": 0, "band_gap_eV": 0.0, "states_at_fermi_level_per_eV_per_atom": 0.06, "unenhanced_sommerfeld_coefficient_mJ_per_K2_per_mol_of_atoms": 0.15, "density_g_per_cm3": 6.62, "volume_Å3_per_atom": 18.58, "magnetic_order_without_4f_moments": "antiferromagnetic", "kind_of_order_is_decided_in_this_method": false, "net_moment_without_4f_moments_μB_per_formula_unit": 0.0, "dimensions_of_bonding": 3, "is_polar": false, "nearest_neighbours_Å": {"Cr–O": 1.99, "Nd–O": 2.36, "Cr–Se": 2.54}, "neighbours": {"Nd": "3 O (2 at 2.36 and 1 at 2.42 Å) and 6 Se at 3.15 to 3.25 Å [1 more Se at 3.90 Å]", "Cr1": "6 Se (4 at 2.54 and 2 at 2.55 Å) [CrSe₆ octahedron, angles 82 to 98°]", "Cr2": "2 O at 1.99 Å (180° apart) and 4 Se at 2.58 Å [CrO₂Se₄ octahedron, angles 84 to 96°]", "O": "1 Cr at 1.99 Å and 3 Nd (2 at 2.36 and 1 at 2.42 Å)", "Se1": "3 Cr (1 at 2.55 and 2 at 2.58 Å) and 3 Nd (1 at 3.24 and 2 at 3.25 Å)", "Se2": "2 Cr at 2.54 Å (98° apart) and 3 Nd (2 at 3.15 and 1 at 3.17 Å)"}, "shortest_distances_of_other_pairs_Å": {"Nd–Cr": 3.55, "Nd–Nd": 3.77, "Cr–Cr": 3.84}, "lowest_mixture_of_other_formulas": [{"formula": "Cr2Se3", "space_group": "R-3", "share_of_atoms": 0.5, "formation_energy_eV_per_atom": -0.834, "structure_is_from": "the Materials Project"}, {"formula": "Nd2O2Se", "space_group": "P-3m1", "share_of_atoms": 0.5, "formation_energy_eV_per_atom": -3.303, "structure_is_from": "the Materials Project"}], "energy_above_that_mixture_meV_per_atom": -22}, "notes_on_the_results": {"notes": ["The states at the Fermi level are averaged over about 0.1 eV. Its bands overlap so little that this average may be what gives it most of them, so they and the Sommerfeld coefficient are only rough.", "Through its 3 O and 6 Se, Nd shares faces with 2 Nd and 2 Cr, edges with 4 Nd and 4 Cr, and corners with 4 Nd and 4 Cr. Through its 6 Se, Cr1 shares faces with 2 Nd, edges with 4 Nd and 2 Cr, and corners with 4 Nd and 4 Cr (Cr–Se–Cr 125°). Through its 2 O and 4 Se, Cr2 shares faces with 2 Nd, edges with 4 Nd and 2 Cr, and corners with 4 Nd and 4 Cr (Cr–Se–Cr 125°).", "The formation energy is relative to double hcp Nd, antiferromagnetic bcc Cr, O₂ molecules and trigonal Se.", "The relaxed crystal is itself among the listed phases, one from OQMD.", "The magnetic order is undecided, since the lowest states are too close to rank with confidence.", "It has no gap, as the valence and conduction bands overlap, by at least 0.12 eV.", "Its bands, in r²SCAN, touch or overlap only slightly, and that functional can close a real gap."]}, "run_times": {"relaxation_and_ground_state": ["The learned potential PET-OMat, first guess at the structure, which DFT may not use (10 atoms): 9 s on 4 vCPUs (AMD EPYC).", "Our DFT code, r²SCAN single point, 2 runs (10 atoms): 15 s (48 k-points, spin-polarised) and 18 s (240 k-points, light settings) on 4 vCPUs (AMD EPYC).", "Our DFT code, r²SCAN single point, 14 runs (spin-polarised): from 9 s (10 atoms, 240 k-points, light settings) to 48 s (20 atoms, 120 k-points, light settings) on 16 vCPUs (AMD EPYC), summing to 5.4 min.", "Our DFT code, r²SCAN relaxation (10 atoms, 240 k-points, spin-polarised, 6 steps): 23 s on 16 vCPUs (AMD EPYC).", "Our DFT code, r²SCAN single point with band energies, 2 runs (20 atoms, 270 k-points, spin-polarised): 33 s (bands at 19 k-points) and 55 s (bands at 180 k-points) on 16 vCPUs (AMD EPYC).", "Together these used 2.0 vCPU-hours."]}}